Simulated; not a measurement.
{"formula": "Fe6AlGe", "space_group": "Cmmm", "property": "relaxed structure and formation energy", "method": {"name": "r²SCAN", "program": "dft", "known_error": "On magnetic metals in our tests, it missed measured formation enthalpies by 0.08 eV per atom and volumes by 2% on average. Its competing phases and elements may have used any of our builds. Put on one zero, their energies agreed within 0.13 meV per atom in nine of ten, but about one magnetic run in fifty ended in another state."}, "notes": ["A learned potential took the relaxation's first steps, and DFT finished it. No distortion of lower symmetry was looked for, except any that an order of spins or orbitals brings, so the crystal may be unstable against one.", "The hull is built from a list of measured and predicted phases of these elements, in the same method. Most of those were relaxed by a learned potential and then loosely by DFT, which in a few left the potential's cell as it was.", "In our tests the cohesive energies of 22 transition metals missed by 0.4 eV per atom on average, and a compound carries its elements' errors in proportion.", "The states at the Fermi level are averaged over about 0.1 eV.", "A label such as Fe1 counts that element's sites, in the structure's order.", "The formation energy is relative to ferromagnetic bcc Fe, fcc Al and diamond Ge.", "r²SCAN puts the magnetic metals Cr, Fe and Co too low in energy beside many of their compounds, so one that has been made can seem unstable, most of all where that element is among its competing phases. In our tests, the formation energies of CoSb, Co₂P, Zr₂Co, HfCo₂, FeGe, FeSi and Cr₃Si lay about 0.1 to 0.2 eV per atom above measured ones, but those of Pt's alloys with Cr or Fe (CrPt₃, FePt, FePt₃ and Fe₃Pt) lay about as far below.", "r²SCAN can give a metal moments that are too large, or that the real one lacks, and can choose the wrong order."], "structure": {"cell": {"a": 7.307, "b": 10.319, "c": 10.313}, "sites": [["Fe", "2a", 0, 0, 0], ["Fe", "2b", 0.5, 0, 0], ["Fe", "2c", 0.5, 0, 0.5], ["Fe", "2d", 0, 0, 0.5], ["Fe", "8n", 0, 0.2492, 0.2499], ["Fe", "16r", 0.2495, 0.3746, 0.1249], ["Fe", "16r", 0.25, 0.3755, 0.3748], ["Al", "4i", 0, 0.2484, 0], ["Al", "4k", 0, 0, 0.2485], ["Ge", "4j", 0, 0.2489, 0.5], ["Ge", "4l", 0, 0.5, 0.2489]], "relaxed_in": "r²SCAN", "before_relaxation": {"source": "a calculated one from the Alexandria database", "space_group": "Cmmm", "cell": {"a": 7.299, "b": 10.3, "c": 10.305}, "sites": [["Fe", "2a", 0, 0, 0], ["Fe", "2b", 0.5, 0, 0], ["Fe", "2c", 0.5, 0, 0.5], ["Fe", "2d", 0, 0, 0.5], ["Fe", "8n", 0, 0.2489, 0.2504], ["Fe", "16r", 0.2495, 0.3745, 0.125], ["Fe", "16r", 0.2498, 0.3756, 0.375], ["Al", "4i", 0, 0.2486, 0], ["Al", "4k", 0, 0, 0.2485], ["Ge", "4j", 0, 0.249, 0.5], ["Ge", "4l", 0, 0.5, 0.2486]]}}, "values": {"formation_energy_eV_per_atom": -0.126, "energy_above_hull_meV_per_atom": 6, "cohesive_energy_eV_per_atom": 4.56, "band_gap_eV": 0.0, "states_at_fermi_level_per_eV_per_atom": 0.4, "unenhanced_sommerfeld_coefficient_mJ_per_K2_per_mol_of_atoms": 0.93, "density_g_per_cm3": 7.43, "volume_Å3_per_atom": 12.15, "magnetic_order": "ferromagnetic", "kind_of_order_is_decided_in_this_method": true, "net_moment_μB_per_formula_unit": 14.82, "dimensions_of_bonding": 3, "is_polar": false, "nearest_neighbours_Å": {"Fe–Al": 2.56, "Fe–Fe": 2.57, "Fe–Ge": 2.57}, "neighbours": {"Fe1": "4 Al at 2.56 Å and 8 Fe at 2.59 Å [cuboctahedron]", "Fe2 and Fe4": "2 Ge at 2.57 Å, 8 Fe at 2.58 Å and 2 Al at 2.59 to 2.60 Å [cuboctahedron]", "Fe3": "8 Fe at 2.58 Å and 4 Ge at 2.59 Å [cuboctahedron]", "Fe5": "2 Al at 2.57 and 2.58 Å, 8 Fe (6 at 2.58 and 2 at 2.59 Å) and 2 Ge at 2.58 and 2.59 Å [cuboctahedron]", "Fe6": "8 Fe (1 at 2.57, 5 at 2.58 and 2 at 2.59 Å), 3 Al (1 at 2.57 and 2 at 2.58 Å) and 1 Ge at 2.58 Å [cuboctahedron]", "Fe7": "8 Fe (1 at 2.57, 5 at 2.58 and 2 at 2.59 Å), 3 Ge (2 at 2.58 and 1 at 2.59 Å) and 1 Al at 2.59 Å [cuboctahedron]", "Al1 and Al2": "12 Fe at 2.56 to 2.60 Å [cuboctahedron]", "Ge1 and Ge2": "12 Fe at 2.57 to 2.59 Å [cuboctahedron]"}, "shortest_distances_of_other_pairs_Å": {"Al–Al": 3.62, "Al–Ge": 3.65, "Ge–Ge": 3.65}, "lowest_mixture_of_other_formulas": [{"formula": "Fe3Al", "space_group": "R-3m", "share_of_atoms": 0.5, "formation_energy_eV_per_atom": -0.188, "structure_is_from": "our own calculations"}, {"formula": "Fe3Ge", "space_group": "Pm-3m", "share_of_atoms": 0.5, "formation_energy_eV_per_atom": -0.075, "structure_is_from": "the Materials Project"}], "energy_above_that_mixture_meV_per_atom": 6}, "notes_on_the_results": {"notes": ["Another structure of this formula, one built by analogy with a form of Ni₆AlGe, in space group P4/mmm, is level with the crystal, and has nearly the same volume."]}, "run_times": {"relaxation_and_ground_state": ["The learned potential PET-OMat, first guess at the structure, which DFT may not use (32 atoms): 8 s on 4 vCPUs (AMD EPYC).", "r²SCAN single point (32 atoms, 32 k-points, spin-polarised): 45 s on 4 vCPUs (Intel Xeon).", "r²SCAN single point, 46 runs: from 15 s (32 atoms, 144 k-points, light settings) to 1.9 min (32 atoms, 144 k-points, spin-polarised, light settings) on 16 vCPUs, summing to 41 min.", "r²SCAN relaxation, 4 runs (32 atoms, 108 k-points, spin-polarised): from 41 s (5 steps) to 2.9 min (9 steps) on 16 vCPUs, summing to 5.1 min.", "r²SCAN single point with band energies (32 atoms, 256 k-points, bands at 133 k-points, spin-polarised): 2.0 min on 16 vCPUs (Intel Xeon).", "Together these used 13 vCPU-hours."]}}